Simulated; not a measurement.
{"material": "amorphous SiO₂/largely crystalline HfO₂ with an oxide layer of 75% Rb and 25% Y", "family": "dipole layers between amorphous silica and largely crystalline hafnia", "design": {"dopant": "Rb", "codopant": "Y", "share": 25}, "added_cations_1e14_per_cm2": {"Rb": 5.44, "Y": 1.81}, "method": "Learned potentials made this structure. NEP89 quenched the two films, and PET-MAD relaxed them, and then, with every mass set to 25 u, melted the middle of the stack at 5000 K, held it at 3200 K for 4.5 ps, cooled it to 1400 K in 9 ps and then to 100 K, and relaxed it. r²SCAN at 500 eV (PAW, Γ point, dipole correction) then relaxed it for up to 12 steps, towards 0.12 eV/Å. Atoms tagged 0 stayed where the potentials put them, and those tagged 2 moved as one body. The undoped stacks' and crystalline oxides' values were calculated beforehand in the DFT code, with the same PAW files. A threshold shift is the vacuum step of a blank, which is the same stack with a layer of HfO₂, less this stack's.", "check_against_measurements": "This method missed its check: for six elements, differences between mean shifts were 0.32 V off, where 0.25 was allowed and predicting no change gives 0.44. That supports a large change's direction, and not its size. The other quantities are unchecked. No measured shift was compared for Rb. Measured with Y alone, in other stacks: −0.14 V for 0.1 nm of its oxide, and −0.22 V for 0.7 nm (Zheng et al., IEEE Transactions on Electron Devices, 2022).", "limits": "There is no silicon channel, gate metal or fixed charge, and the layer was put at the interface by hand. The potentials have no explicit long-range electrostatics. PET-MAD's energies favour large dipoles more than r²SCAN's do, so it probably exaggerates differences between layers. The slab's free faces can set its gap. The melt's height is fixed by an assumed volume for each oxide, which the added thickness mostly repeats.", "note": "This is one small glass. Its step scatters from glass to glass by 0.6 to 1.2 V, depending on the layer, so only the mean of many is a prediction. A state's shares are as the DFT code divides it among the atoms, and another division would give other shares.", "zero_of_the_shifts": "The blank only adds HfO₂ to HfO₂, which should shift nothing, yet its vacuum step lies 0.26 ± 0.05 V from that of the stack with no layer, for an unknown cause. So the zero of these shifts is unsure by about that much, and those from the blank were mostly more negative than the measured ones.", "threshold_shift_of_all_cells_V": {"mean": -1.668, "standard_error": 0.107, "cells": 122, "mean_from_the_stack_with_no_layer": -1.406}, "r2SCAN": {"vacuum_step_hafnia_less_silica_eV": -0.035, "slab_gap_eV": 3.487, "highest_filled_state_shares": {"O": 0.94, "Si": 0.0, "Hf": 0.05, "Y": 0.0, "Rb": 0.01}, "lowest_empty_state_shares": {"O": 0.67, "Si": 0.28, "Hf": 0.0, "Y": 0.0, "Rb": 0.05}, "threshold_shift_V": -1.968, "largest_force_left_eV_per_angstrom": 0.05, "dopants": {"Rb": {"effective_coordination_number": 6.27, "oxygen_bond_angstrom": 2.972, "share_of_its_oxygens_on_Si": 0.61, "share_of_its_oxygens_on_Hf": 0.5}, "Y": {"effective_coordination_number": 5.2, "oxygen_bond_angstrom": 2.245, "share_of_its_oxygens_on_Si": 0.5, "share_of_its_oxygens_on_Hf": 0.58}}, "Si_O_Si_bridges": 45, "oxygens_on_one_Si": 7, "O_O_bonds": 0}, "structure_from_the_learned_potentials": {"cell_angstrom": [10.5, 10.5, 30.0], "elements": "O O Si O Si Si Si O O O O Si O O O O O O O Si O Si O Si O Si Si O O Si O Si O O O O O Si O O Si O Si Si O O Si O O O O Si Si O O O Si O Si O O O O O O O O Si O Si Si O Hf O O Hf O Hf O O Hf O Hf O O O O O Hf Hf O O Hf O O O O Hf O O Hf O O O O O O O Hf Hf O O O O Hf O Hf O Hf Hf O O Hf Hf Hf O O Hf O O Hf O Hf O O O O Hf O Hf O O O O Y Rb Rb Rb Rb O O O Y O Rb Rb O O", "tags": "01110001101101101001010101101101101111000100010111111011000110001001110122111111122221211221121121211211112212212122222112221121222221112211212111111111111111", "positions_angstrom": [[1.367, 3.552, 9.196], [1.569, 3.237, 11.722], [6.744, 5.086, 9.738], [5.786, 2.42, 12.009], [2.68, 0.043, 7.4], [1.785, 3.06, 7.699], [7.221, 2.867, 6.084], [7.225, 9.661, 11.73], [9.905, 0.405, 11.594], [1.906, 1.447, 7.632], [7.503, 8.734, 14.185], [4.874, 6.888, 11.651], [5.672, 4.278, 8.788], [10.059, 8.633, 13.559], [4.004, 5.79, 12.474], [3.459, 10.0, 8.746], [3.383, 1.662, 12.56], [0.466, 3.497, 6.774], [2.461, 7.602, 8.726], [2.22, 0.542, 15.661], [6.526, 1.433, 5.683], [1.204, 8.789, 13.479], [8.234, 2.994, 7.436], [6.796, 0.058, 10.462], [9.153, 5.465, 6.707], [3.819, 4.925, 13.89], [9.606, 1.315, 12.93], [6.089, 9.77, 6.917], [7.545, 1.483, 10.371], [6.403, 9.177, 13.057], [8.081, 5.749, 9.025], [0.692, 10.24, 10.824], [3.742, 0.192, 16.165], [5.876, 3.805, 6.297], [2.498, 1.901, 14.789], [1.484, 9.382, 11.951], [5.889, 6.162, 10.605], [1.997, 2.56, 10.359], [10.291, 7.312, 8.02], [7.688, 7.738, 7.495], [4.943, 3.433, 7.608], [8.994, 0.435, 14.151], [8.811, 6.591, 7.827], [9.366, 3.856, 6.554], [3.839, 0.305, 6.253], [3.876, 7.915, 10.815], [5.399, 0.698, 6.649], [3.639, 2.516, 10.185], [1.286, 0.614, 16.988], [4.992, 3.86, 14.069], [1.642, 9.923, 14.608], [2.013, 2.587, 13.261], [7.325, 2.642, 11.467], [5.242, 8.067, 8.707], [7.436, 4.087, 10.808], [8.507, 5.979, 17.447], [3.756, 8.474, 9.278], [8.5, 3.417, 5.165], [6.584, 8.789, 8.084], [5.172, 0.365, 10.641], [0.446, 2.026, 13.484], [1.533, 9.385, 7.104], [3.312, 3.668, 7.397], [7.314, 9.8, 9.133], [5.683, 7.752, 12.733], [0.505, 9.265, 9.497], [5.182, 1.82, 7.84], [8.974, 9.341, 14.529], [8.452, 2.448, 12.618], [4.479, 1.693, 11.32], [1.046, 8.33, 8.283], [1.519, 1.019, 10.279], [8.531, 9.688, 23.301], [5.033, 0.624, 24.828], [1.661, 5.498, 17.509], [10.483, 8.332, 20.691], [1.563, 9.584, 21.153], [8.523, 5.152, 19.28], [5.074, 9.511, 21.191], [4.787, 7.175, 20.323], [1.327, 5.36, 19.493], [10.278, 5.556, 23.019], [1.526, 4.437, 23.305], [3.281, 0.3, 23.016], [3.279, 5.548, 23.01], [3.088, 9.376, 18.902], [10.281, 0.306, 23.008], [8.647, 4.276, 21.208], [4.91, 1.322, 17.62], [6.781, 7.024, 24.401], [1.529, 0.622, 24.829], [2.365, 4.134, 13.784], [5.363, 5.435, 19.622], [1.526, 3.064, 24.779], [8.576, 9.02, 21.084], [4.301, 3.043, 16.804], [5.026, 3.066, 24.783], [3.508, 4.809, 17.049], [3.278, 3.022, 22.823], [7.02, 8.862, 18.641], [6.623, 2.462, 20.621], [8.528, 5.876, 24.835], [3.254, 1.626, 18.898], [6.282, 1.364, 18.983], [6.242, 1.365, 16.141], [1.805, 7.378, 13.76], [10.279, 8.279, 22.822], [6.78, 8.277, 22.818], [6.675, 8.413, 20.526], [10.28, 7.026, 24.407], [5.03, 5.875, 24.824], [5.027, 4.203, 21.167], [10.281, 3.03, 22.821], [10.242, 3.968, 19.116], [3.281, 7.021, 24.398], [3.28, 8.274, 22.814], [10.281, 1.772, 24.403], [6.782, 0.305, 23.011], [6.781, 1.77, 24.406], [3.272, 2.782, 20.641], [1.5, 4.176, 21.166], [8.531, 0.623, 24.829], [1.53, 9.688, 23.3], [3.28, 1.771, 24.407], [1.69, 0.264, 18.979], [4.839, 1.73, 21.107], [8.529, 8.318, 24.774], [3.353, 8.5, 20.673], [5.029, 8.316, 24.772], [8.532, 3.064, 24.777], [5.029, 4.433, 23.304], [6.781, 5.552, 23.013], [8.53, 4.44, 23.306], [8.527, 1.67, 20.569], [0.024, 9.378, 18.953], [9.971, 6.666, 19.611], [1.532, 8.316, 24.773], [5.031, 9.687, 23.3], [7.168, 6.466, 20.062], [10.109, 2.776, 20.803], [1.532, 5.875, 24.83], [1.279, 1.671, 20.411], [6.775, 3.026, 22.826], [1.827, 7.087, 20.396], [4.894, 1.679, 14.52], [5.402, 8.261, 16.154], [1.403, 6.092, 11.23], [8.634, 1.079, 17.522], [1.939, 8.048, 16.67], [5.418, 10.279, 13.596], [3.692, 5.786, 15.267], [4.999, 5.869, 17.694], [8.845, 8.064, 17.911], [6.827, 3.989, 19.135], [6.879, 4.312, 16.016], [0.142, 5.536, 15.008], [9.269, 9.033, 16.066], [3.314, 4.47, 19.256]]}, "structure_after_r2SCAN": {"cell_angstrom": [10.5, 10.5, 30.0], "elements": "O O Si O Si Si Si O O O O Si O O O O O O O Si O Si O Si O Si Si O O Si O Si O O O O O Si O O Si O Si Si O O Si O O O O Si Si O O O Si O Si O O O O O O O O Si O Si Si O Hf O O Hf O Hf O O Hf O Hf O O O O O Hf Hf O O Hf O O O O Hf O O Hf O O O O O O O Hf Hf O O O O Hf O Hf O Hf Hf O O Hf Hf Hf O O Hf O O Hf O Hf O O O O Hf O Hf O O O O Y Rb Rb Rb Rb O O O Y O Rb Rb O O", "tags": "01110001101101101001010101101101101111000100010111111011000110001001110122111111122221211221121121211211112212212122222112221121222221112211212111111111111111", "positions_angstrom": [[1.367, 3.552, 9.196], [1.632, 3.255, 11.721], [6.746, 5.093, 9.738], [5.84, 2.432, 11.974], [2.68, 0.043, 7.4], [1.785, 3.06, 7.699], [7.221, 2.867, 6.084], [7.31, 9.724, 11.71], [9.953, 0.435, 11.571], [1.906, 1.447, 7.632], [7.619, 8.774, 14.128], [4.932, 6.929, 11.647], [5.672, 4.278, 8.788], [10.182, 8.688, 13.571], [4.12, 5.815, 12.487], [3.459, 10.0, 8.746], [3.444, 1.668, 12.573], [0.466, 3.497, 6.774], [2.461, 7.602, 8.726], [2.344, 0.619, 15.692], [6.526, 1.433, 5.683], [1.322, 8.88, 13.507], [8.234, 2.994, 7.436], [6.83, 0.093, 10.45], [9.153, 5.465, 6.707], [3.978, 4.925, 13.891], [9.688, 1.356, 12.905], [6.089, 9.77, 6.917], [7.577, 1.518, 10.318], [6.494, 9.223, 13.033], [8.081, 5.749, 9.025], [0.737, 10.259, 10.817], [3.877, 0.24, 16.121], [5.876, 3.805, 6.297], [2.577, 1.982, 14.815], [1.559, 9.452, 11.954], [5.912, 6.195, 10.572], [2.035, 2.573, 10.358], [10.291, 7.312, 8.02], [7.688, 7.738, 7.495], [4.943, 3.433, 7.608], [9.075, 0.487, 14.126], [8.811, 6.591, 7.827], [9.366, 3.856, 6.554], [3.839, 0.305, 6.253], [3.899, 7.926, 10.813], [5.399, 0.698, 6.649], [3.677, 2.522, 10.185], [1.49, 0.725, 17.062], [5.157, 3.867, 14.057], [1.712, 10.018, 14.643], [2.108, 2.616, 13.265], [7.373, 2.658, 11.441], [5.242, 8.067, 8.707], [7.464, 4.118, 10.808], [8.925, 6.049, 17.412], [3.756, 8.474, 9.278], [8.5, 3.417, 5.165], [6.584, 8.789, 8.084], [5.205, 0.376, 10.628], [0.527, 2.06, 13.472], [1.533, 9.385, 7.104], [3.312, 3.668, 7.397], [7.314, 9.8, 9.133], [5.785, 7.802, 12.677], [0.505, 9.265, 9.497], [5.182, 1.82, 7.84], [9.075, 9.396, 14.513], [8.525, 2.478, 12.568], [4.52, 1.699, 11.329], [1.046, 8.33, 8.283], [1.556, 1.034, 10.252], [8.963, 9.785, 23.28], [5.465, 0.721, 24.807], [2.062, 5.586, 17.524], [10.916, 8.389, 20.682], [1.987, 9.679, 21.105], [8.95, 5.225, 19.244], [5.503, 9.596, 21.171], [5.206, 7.291, 20.2], [1.732, 5.458, 19.494], [10.71, 5.653, 22.998], [1.958, 4.534, 23.284], [3.713, 0.397, 22.996], [3.711, 5.644, 22.989], [3.542, 9.532, 18.876], [10.713, 0.402, 22.988], [9.06, 4.375, 21.184], [5.18, 1.292, 17.645], [7.212, 7.12, 24.38], [1.96, 0.719, 24.808], [2.512, 4.166, 13.734], [5.791, 5.525, 19.56], [1.958, 3.161, 24.758], [9.011, 9.083, 21.055], [4.619, 3.017, 16.762], [5.457, 3.163, 24.762], [3.877, 4.81, 17.065], [3.71, 3.119, 22.802], [7.436, 9.001, 18.657], [7.009, 2.592, 20.602], [8.96, 5.973, 24.814], [3.575, 1.736, 18.903], [6.592, 1.56, 18.917], [6.434, 1.197, 16.104], [1.977, 7.49, 13.776], [10.711, 8.376, 22.801], [7.211, 8.374, 22.797], [7.101, 8.49, 20.525], [10.712, 7.123, 24.386], [5.462, 5.971, 24.803], [5.474, 4.306, 21.122], [10.713, 3.126, 22.8], [10.663, 4.042, 19.1], [3.713, 7.118, 24.377], [3.712, 8.37, 22.793], [10.713, 1.869, 24.382], [7.213, 0.402, 22.99], [7.213, 1.867, 24.386], [3.672, 2.881, 20.634], [1.93, 4.271, 21.149], [8.963, 0.719, 24.808], [1.962, 9.784, 23.279], [3.712, 1.868, 24.386], [2.04, 0.335, 19.03], [5.243, 1.832, 21.094], [8.961, 8.415, 24.754], [3.79, 8.603, 20.642], [5.461, 8.412, 24.751], [8.964, 3.161, 24.756], [5.461, 4.53, 23.283], [7.213, 5.649, 22.992], [8.962, 4.536, 23.286], [8.907, 1.772, 20.52], [0.429, 9.41, 18.935], [10.402, 6.72, 19.616], [1.964, 8.413, 24.752], [5.463, 9.784, 23.28], [7.595, 6.566, 19.996], [10.496, 2.862, 20.789], [1.964, 5.972, 24.81], [1.654, 1.746, 20.453], [7.207, 3.122, 22.805], [2.264, 7.184, 20.38], [5.021, 1.687, 14.573], [5.907, 8.438, 16.326], [1.46, 6.11, 11.396], [8.914, 1.099, 17.549], [2.553, 8.081, 16.554], [5.5, 10.321, 13.555], [3.855, 5.778, 15.266], [5.411, 5.873, 17.604], [9.24, 8.14, 17.936], [7.254, 4.093, 19.086], [7.233, 4.246, 15.999], [0.46, 5.567, 15.199], [9.34, 9.122, 16.057], [3.74, 4.553, 19.232]]}, "run_times": ["melt and quench of 2 cells with the learned potential PET-MAD, 64 runs (158 atoms): 3,027 to 5,849 s each on 4 vCPUs (AMD EPYC).", "r²SCAN relaxation, 123 runs (158 atoms): 144 to 1,060 s each on 16 vCPUs (AMD EPYC, Intel Xeon).", "HSE06 single point, 4 runs (158 atoms): 428 to 952 s each on 16 vCPUs (AMD EPYC, Intel Xeon)."]}